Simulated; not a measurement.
{"formula": "Pd6Pt2Bi", "space_group": "C2/m", "property": "orbital make-up of the electronic states", "method": {"name": "r²SCAN, with Löwdin's projections of the states", "program": "our DFT code", "known_error": "In our tests on 61 crystals, our DFT code and VASP agreed within 0.05 eV on a centre and 1 point on a share nine times in ten, but another choice of orbitals often changes a share by 10 to 60% of itself, and typically moves a centre by 0.1 eV, or by 0.3 for an early metal's d and 0.7 for a metal's p."}, "notes": ["Our DFT code projects the states on free atoms' orbitals, made orthogonal by Löwdin's method, and our own script averages over energy, so counts and shares are approximate.", "A shell's centre is the mean energy of the middle 80% of its filled states, over all its element's atoms, and its marks are the means around their 10% and 90% points. Its count includes its share of the bonds, so a formally empty shell has one too.", "Energies are from the Fermi level, and states are counted down to −12 eV, or −17 for Bi 6s and Bi 6p. A shell may have gaps between its marks, so its centre is a mean and needn't be a level. Weight in a distant band can pull a mark far out, and the centre too.", "Densities of states are of both spins, and are converged to about 5%, except beside narrow peaks and in dips. Those at the Fermi level are averaged over about 0.1 eV, so beside a steep edge they take in its tail.", "The rest of the states lies in shells that aren't named, such as most elements' outer s, or in no orbital, as between the atoms. Most metals' empty p shells aren't projected on, so their neighbours' counts and shares take in part of that weight.", "These states are calculated without spin–orbit coupling, which would split Bi 6p and Pt 5d."], "values": {"filled_shells": {"Pd 4d": {"electrons_per_atom": 9.3, "centre_eV": -2.52, "lower_mark_eV": -4.6, "upper_mark_eV": -0.6}, "Pt 5d": {"electrons_per_atom": 9.0, "centre_eV": -2.87, "lower_mark_eV": -5.0, "upper_mark_eV": -0.6}, "Bi 6s": {"electrons_per_atom": 1.7, "centre_eV": -11.54, "lower_mark_eV": -12.6, "upper_mark_eV": -2.9}, "Bi 6p": {"electrons_per_atom": 2.9, "centre_eV": -4.81, "lower_mark_eV": -6.6, "upper_mark_eV": -1.7}}, "states_at_the_fermi_level_per_eV_per_atom": 0.97, "mean_states_per_eV_per_atom_in_ranges_from_the_fermi_level": {"−1.5 to 0 eV": 1.59, "−0.3 to 0 eV": 1.29, "0 to 0.3 eV": 0.7, "0 to 1.5 eV": 0.42}, "shares_at_the_fermi_level_percent": {"Pd 4d": 60, "Pt 5d": 29, "Bi 6p": 3, "Bi 6s": 1, "the rest": 7}, "states_at_the_fermi_level_per_eV_per_atom_of_its_element": {"Pd 4d": 0.88, "Pt 5d": 1.27, "Bi 6s": 0.12, "Bi 6p": 0.24}}, "structure": {"cell": {"a": 11.67, "b": 4.068, "c": 6.355, "beta": 107.9}, "sites": [["Pd", "4i", 0.1122, 0, 0.6644], ["Pd", "4i", 0.2238, 0, 0.3359], ["Pd", "4i", 0.3321, 0, 0.0009], ["Pt", "4i", 0.4424, 0, 0.6548], ["Bi", "2a", 0, 0, 0]], "relaxed_in": "r²SCAN", "starting_structure": "a calculated one from the Alexandria database"}, "ground_state": {"method": "r²SCAN", "program": "our DFT code", "energy_above_hull_meV_per_atom": 45, "magnetic_order": "none"}, "notes_on_the_results": {"notes": ["Within 1.5 eV of the Fermi level the density of states, per eV and atom and averaged over about 0.1 eV, is highest (1.86) at −0.60 eV. Within 1.5 eV of the Fermi level it is lowest (0.30) at +1.10 eV."]}, "run_times": {"this_property": ["Our DFT code, r²SCAN single point with density of states (9 atoms, 486 k-points, 3,179-point k-mesh for the density of states): 63 s on 16 vCPUs (AMD EPYC)."]}}